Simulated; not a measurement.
{"material": "amorphous Al₅₆Si₃₀P₁₄ oxide", "nominal_atomic_percent": {"Al": 20.07, "O": 64.16, "P": 5.02, "Si": 10.75}, "how_its_cells_were_made": "The learned potential PET-MAD-S 1.6 cooled 6 melts of about 101 atoms (starting temperature 3900 to 4300 K) at 86 to 94 K/ps, with its pressure corrected to DFT's, to 45% of their starting temperature, and then to 300 K in a few ps. VASP, in r²SCAN+rVV10 without spin, then relaxed each glass's atoms and volume at 0 K. Springs kept the hot anions from pairing. So fast a quench leaves more disorder than a real glass has, and the composition may really crystallise or unmix.", "cell": "Number 5 of 6. One cell's values scatter about the glass's.", "atoms_in_the_cell": {"Al": 19, "O": 63, "P": 5, "Si": 11}, "structure": {"method": "A learned potential's quench, last relaxed in r²SCAN+rVV10 by our DFT code.", "cubic_cell_side_angstrom": 11.435, "positions_angstrom": {"Al": [[9.09, 0.81, 4.39], [5.76, 4.25, 4.76], [9.31, 6.13, 6.45], [7.76, 8.2, 10.12], [7.13, 9.61, 3.36], [4.93, 6.84, 10.23], [4.7, 9.82, 4.36], [2.34, 10.61, 2.56], [6.3, 2.83, 1.8], [0.32, 10.81, 4.69], [1.07, 3.04, 7.02], [11.01, 0.22, 7.06], [1.18, 9.31, 11.21], [7.06, 7.23, 4.53], [7.53, 5.28, 9.53], [2.33, 9.75, 6.66], [9.91, 2.54, 8.73], [3.87, 2.01, 8.4], [6.63, 1.24, 3.97]], "O": [[6.18, 5.82, 4.25], [6.03, 2.98, 3.55], [7.93, 11.1, 3.65], [10.51, 4.22, 9.13], [0.79, 3.06, 10.48], [9.16, 8.38, 9.1], [8.11, 7.99, 0.37], [11.21, 1.94, 7.57], [11.1, 8.9, 7.56], [10.08, 1.55, 3.16], [2.25, 9.85, 8.42], [8.19, 5.25, 7.84], [2.76, 0.8, 9.05], [6.47, 3.9, 9.75], [10.32, 0.1, 5.44], [1.02, 7.08, 8.5], [9.21, 4.4, 5.91], [8.33, 7.22, 5.66], [4.87, 8.39, 11.0], [1.86, 7.78, 10.98], [6.14, 1.06, 2.15], [5.5, 0.09, 4.79], [6.13, 8.78, 4.64], [1.17, 9.54, 1.58], [6.87, 9.63, 9.78], [10.32, 3.77, 0.78], [7.87, 1.8, 5.03], [8.64, 5.2, 10.81], [4.09, 3.95, 5.17], [5.55, 10.03, 2.62], [10.36, 10.7, 1.91], [8.47, 2.76, 7.75], [11.01, 6.59, 6.59], [2.82, 2.68, 7.19], [10.1, 10.98, 8.35], [3.57, 0.13, 1.83], [9.9, 1.88, 10.32], [3.37, 1.33, 5.13], [4.95, 1.16, 7.32], [10.33, 8.05, 1.81], [11.21, 9.55, 10.27], [3.48, 6.61, 9.26], [4.82, 5.25, 11.04], [11.38, 9.3, 3.94], [0.96, 0.24, 3.21], [6.69, 3.89, 6.31], [0.15, 1.42, 0.94], [6.65, 6.81, 9.64], [5.25, 2.97, 0.41], [5.53, 10.96, 0.14], [1.1, 5.47, 10.36], [4.45, 10.44, 9.34], [7.91, 8.04, 2.98], [1.31, 4.27, 8.24], [1.64, 8.14, 6.32], [1.1, 10.97, 6.26], [1.41, 3.21, 5.32], [2.39, 10.53, 10.81], [8.95, 5.86, 1.85], [4.14, 3.18, 9.65], [3.02, 9.75, 3.87], [7.76, 3.56, 1.33], [3.93, 10.31, 6.18]], "P": [[0.55, 4.29, 9.55], [5.17, 3.83, 10.58], [0.48, 7.65, 7.2], [8.09, 3.94, 6.85], [2.95, 10.77, 9.43]], "Si": [[11.12, 9.32, 2.36], [10.3, 9.48, 8.95], [5.47, 9.79, 10.47], [5.14, 11.29, 1.65], [1.99, 6.77, 9.78], [8.81, 7.46, 1.69], [10.91, 2.51, 11.39], [8.88, 4.58, 0.83], [4.45, 0.45, 5.99], [2.99, 2.88, 5.52], [11.05, 0.71, 2.27]]}}, "density": {"method": "The volume that VASP's r²SCAN+rVV10 gave after the learned potential's quench.", "known_error": "It was 4% from the measured density (root mean square) in 45 oxide glasses and dense films.", "caution": "Some of these results are doubtful; see the notes after them.", "g_per_cm3": 2.2, "notes_on_the_results": {"caution": ["In this cell, 9% of the volume lies over 2.2 Å from any atom, where another cell of this glass has 0%. Such holes can put the density, the conductivity and the dielectric constants far under a dense film's."]}}, "thermal_conductivity": {"method": "Calculated by the harmonic theory of Allen and Feldman, in r²SCAN+rVV10 without spin, by our plane-wave PAW DFT code. That relaxed the cell's atoms again at its volume, to 0.003 eV/Å, and found its force constants by perturbation theory, at 500 eV and Γ. They were interpolated to 4×4×4 wavevectors, with the long-ranged forces of the Born charges. A mode's diffusivity sums its couplings to the others by the heat flux, and we gave that sum's delta function a Gaussian's standard deviation of 1.6 meV, which is four spacings of the lower half of the modes. The modes have Bose–Einstein statistics, and the structure is frozen at every temperature. Anharmonicity, the long free paths of sound waves, any electrons' heat and a film's interfaces are left out.", "known_error": "It usually reads low, and it failed its check on films. For about 55 bulk oxide glasses at room temperature, it gave a median 0.8 of the measured value, and 0.65 to 1.1 for eight in ten. About a quarter of those were measured as diffusivities, which we multiplied by our own heat capacities. For 19 oxide and nitride films the median was 0.8 too, but that range was 0.5 to 1.6, and it predicted the changes between one laboratory's films no better than assuming none. In–Zn and In–Ga–Zn oxides read 0.45 to 0.75, and no oxide of Hf or Zr could be checked. Other temperatures are nearly unchecked, and the cold values can be much lower still, as Si₃N₄'s was at 100 K.", "at_300_k_w_per_m_k": 0.747, "along_x_y_and_z_at_300_k_w_per_m_k": [0.799, 0.759, 0.684], "by_temperature_w_per_m_k": {"100 K": 0.365, "150 K": 0.509, "200 K": 0.613, "250 K": 0.689, "300 K": 0.747, "400 K": 0.826, "500 K": 0.875, "600 K": 0.906}}, "dielectric_response": {"method": "Perturbation theory in r²SCAN+rVV10 by our DFT code, on a shifted 2×2×2 mesh, with the ions' part from the harmonic modes at Γ. One soft mode can dominate that part in a cell.", "known_error": "These weren't themselves checked against measurements. In 356 oxide cells both constants were a median 2% above those of a method in VASP, whose static constant erred by about 25% against measured oxides. That one was 1.6 to 1.8 times too high for five of nine films with much La or Zr, and only 0.4 to 0.6 of the four highest measured constants, those of Nb₂O₅, SrTa₂O₆, LaLuO₃ and a bismuth borate.", "electronic_dielectric_constant": 2.16, "static_dielectric_constant": 4.13, "mean_born_charges_e": {"Al": 2.59, "O": -1.57, "P": 3.36, "Si": 3.02}}, "run_times": ["r²SCAN+rVV10 relaxation, perturbation theory with a field and Allen–Feldman sums in our DFT code (98 atoms): 464 s on 16 vCPUs (AMD EPYC)."]}